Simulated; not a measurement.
{"material": "amorphous SiO₂/largely crystalline HfO₂ with an oxide layer of 50% Be and 50% P, at 3.6×10¹⁴ cations/cm²", "family": "thinner and thicker dipole layers between amorphous silica and largely crystalline hafnia", "design": {"dopant": "P", "codopant": "Be", "share": 50, "cations": 4}, "added_cations_1e14_per_cm2": {"Be": 1.81, "P": 1.81}, "method": "Learned potentials made this structure. NEP89 quenched the two films, and PET-MAD relaxed them, and then, with every mass set to 25 u, melted the middle of the stack at 5000 K, held it at 3200 K for 4.5 ps, cooled it to 1400 K in 9 ps and then to 100 K, and relaxed it. r²SCAN at 500 eV (PAW, Γ point, dipole correction) then relaxed it for up to 12 steps, towards 0.12 eV/Å. Atoms tagged 0 stayed where the potentials put them, and those tagged 2 moved as one body. The undoped stacks' and crystalline oxides' values were calculated beforehand in the DFT code, with the same PAW files. A threshold shift is the vacuum step of a blank, which is the same stack with a layer of HfO₂, less this stack's. In trials with P alone, at eight cations a cell, no chain of bonds joined the silica to the hafnia in 3 of 16 cells. The shift of such a cell is that of two separate faces with the oxide between them, and not of a bonded gate stack. The blank's layer has as many cations as this one. What HSE06 adds to the blank is taken from a blank with eight. No cell was tested for whether bonds still join the silica to the hafnia.", "check_against_measurements": "At this dose the method failed its check. With La, Al and Y, mean shifts from the blank were 0.165 V off, where predicting no shift gives 0.166, though the three came out in the measured order. From the stack with no layer, which wasn't the check's zero, they were 0.05 V off. The measured values were interpolated or scaled from other doses, and the other elements and quantities are unchecked at this one. No measured shift was compared for Be. No measured shift was compared for P.", "limits": "There is no silicon channel, gate metal or fixed charge, and the layer was put at the interface by hand. The potentials have no explicit long-range electrostatics. PET-MAD's energies favour large dipoles more than r²SCAN's do, so it probably exaggerates differences between layers. The slab's free faces can set its gap. The melt's height is fixed by an assumed volume for each oxide, which the added thickness mostly repeats.", "note": "This is one small glass. Its step scatters from glass to glass by 0.6 to 1.2 V, depending on the layer, so only the mean of many is a prediction. A state's shares are as the DFT code divides it among the atoms, and another division would give other shares.", "zero_of_the_shifts": "The blank only adds HfO₂ to HfO₂, which should shift nothing, yet its vacuum step lies 0.21 ± 0.05 V from that of the stack with no layer, for an unknown cause. So the zero of these shifts is unsure by about that much, and those from the blank were mostly more negative than the measured ones. This layer's mean shift is negative from the blank and positive from the stack with no layer, so the calculation doesn't show which way it moves a threshold.", "threshold_shift_of_all_cells_V": {"mean": -0.17, "standard_error": 0.089, "cells": 127, "mean_from_the_stack_with_no_layer": 0.041}, "r2SCAN": {"vacuum_step_hafnia_less_silica_eV": -1.243, "slab_gap_eV": 4.166, "highest_filled_state_shares": {"Si": 0.0, "O": 0.91, "Hf": 0.06, "Be": 0.02, "P": 0.0}, "lowest_empty_state_shares": {"Si": 0.0, "O": 0.4, "Hf": 0.6, "Be": 0.0, "P": 0.0}, "threshold_shift_V": 0.175, "largest_force_left_eV_per_angstrom": 0.055, "dopants": {"Be": {"effective_coordination_number": 3.35, "oxygen_bond_angstrom": 1.581, "share_of_its_oxygens_on_Si": 0.57, "share_of_its_oxygens_on_Hf": 0.71}, "P": {"effective_coordination_number": 3.95, "oxygen_bond_angstrom": 1.546, "share_of_its_oxygens_on_Si": 0.5, "share_of_its_oxygens_on_Hf": 0.5}}, "Si_O_Si_bridges": 42, "oxygens_on_one_Si": 12, "O_O_bonds": 0}, "structure_from_the_learned_potentials": {"cell_angstrom": [10.5, 10.5, 28.0], "elements": "Si Si Si O O Si O Si O O O O O Si O Si O Si O O O Si O O Si O O O O O Si Si Si O Si Si O Si O O O O Si O Si O O O O O Si Si O O O Si Si O O O Si O O Si O O O O O O O O Hf O O O Hf O O O O O O O O O O O Hf Hf O O O O Hf O Hf Hf Hf Hf Hf O O O O Hf O Hf O Hf Hf O O O O Hf O O Hf O Hf Hf Hf O O Hf Hf O Hf Hf O O O O Hf O O O O O O O O O O O O Be Be O O O O P P", "tags": "10000010011110101010001000001111110011000001101000111111111011110110100012221221221222211111122111212121121212221121112221122111221221211122122111111111111", "positions_angstrom": [[4.99, 6.275, 11.99], [4.351, 6.326, 9.016], [2.448, 8.462, 8.167], [2.838, 4.144, 6.327], [7.627, 9.33, 5.469], [5.653, 1.527, 7.916], [5.051, 0.862, 9.241], [7.677, 0.293, 6.164], [6.146, 0.677, 6.597], [2.493, 4.444, 13.244], [9.148, 7.449, 12.492], [4.151, 6.3, 10.63], [2.475, 2.9, 16.825], [7.079, 5.138, 6.269], [7.611, 9.989, 11.325], [1.261, 4.443, 6.577], [9.689, 3.802, 10.252], [0.442, 7.311, 6.518], [4.967, 9.318, 10.836], [1.574, 8.473, 6.784], [0.241, 3.421, 5.776], [9.214, 2.897, 6.092], [8.278, 4.292, 15.067], [8.537, 1.519, 5.433], [8.112, 7.9, 6.099], [5.745, 7.101, 8.858], [7.882, 7.853, 7.72], [10.353, 6.924, 7.968], [8.16, 4.956, 12.096], [10.0, 9.993, 12.075], [0.09, 7.544, 9.45], [9.086, 10.038, 10.67], [8.017, 6.519, 11.765], [0.298, 6.15, 10.267], [7.291, 6.694, 8.709], [4.309, 4.074, 7.006], [6.558, 2.152, 14.153], [9.738, 8.813, 13.252], [3.362, 9.729, 8.515], [4.557, 2.524, 7.318], [8.149, 4.062, 5.708], [8.451, 0.153, 7.581], [8.473, 1.536, 8.45], [9.537, 8.698, 9.877], [4.071, 10.269, 9.907], [7.405, 5.312, 7.861], [1.491, 8.343, 9.465], [3.285, 7.091, 8.081], [7.002, 2.208, 8.52], [9.685, 7.836, 5.665], [5.26, 1.201, 13.93], [9.167, 3.707, 11.831], [8.024, 6.62, 10.133], [1.744, 4.024, 10.71], [8.574, 2.277, 12.195], [1.926, 9.468, 14.813], [2.814, 0.909, 12.423], [9.184, 0.916, 9.806], [2.536, 10.228, 13.51], [4.376, 4.826, 8.44], [1.474, 3.594, 12.254], [6.443, 6.934, 12.136], [1.642, 2.021, 12.496], [0.53, 4.598, 9.757], [0.984, 4.418, 8.196], [2.927, 0.413, 10.887], [4.16, 1.723, 12.853], [9.368, 2.627, 7.69], [0.595, 8.7, 14.188], [7.318, 6.586, 5.535], [1.026, 5.926, 5.939], [5.529, 4.662, 6.08], [0.99, 9.972, 18.284], [3.68, 6.391, 20.745], [6.167, 1.144, 22.504], [3.68, 9.89, 20.746], [6.409, 2.823, 18.421], [6.21, 6.391, 20.547], [0.962, 6.387, 20.568], [2.204, 4.944, 18.183], [6.166, 4.642, 22.501], [3.368, 1.137, 22.564], [10.262, 1.115, 18.828], [8.607, 8.138, 22.567], [0.922, 4.637, 22.524], [6.167, 8.147, 22.497], [8.937, 2.884, 20.752], [4.962, 1.007, 18.742], [6.23, 9.81, 18.446], [8.029, 0.753, 13.388], [7.613, 8.134, 18.844], [10.308, 4.663, 18.956], [6.043, 10.467, 13.153], [6.209, 9.898, 20.543], [2.219, 6.388, 22.147], [7.453, 4.634, 18.47], [0.829, 6.354, 18.467], [8.758, 4.694, 16.845], [10.054, 1.135, 21.047], [8.845, 1.1, 17.1], [7.46, 9.889, 22.132], [4.347, 9.407, 17.099], [0.964, 9.889, 20.566], [8.792, 1.474, 15.056], [2.284, 8.081, 17.836], [2.219, 2.886, 22.147], [10.056, 6.419, 16.915], [10.052, 4.635, 21.05], [10.349, 8.182, 18.885], [7.46, 6.388, 22.134], [2.219, 9.888, 22.148], [8.936, 9.886, 20.75], [2.908, 8.215, 15.402], [7.505, 1.086, 18.682], [6.212, 2.887, 20.544], [1.032, 2.902, 18.348], [4.946, 4.777, 18.778], [7.511, 2.702, 16.758], [7.46, 2.885, 22.133], [3.367, 8.138, 22.564], [4.798, 4.64, 21.028], [3.79, 4.51, 17.077], [6.299, 6.466, 18.442], [0.964, 2.882, 20.565], [3.682, 2.889, 20.748], [8.757, 8.175, 17.252], [3.651, 1.187, 17.032], [5.136, 8.094, 19.005], [4.797, 8.142, 21.026], [4.799, 1.14, 21.027], [2.227, 1.051, 18.532], [0.923, 8.139, 22.524], [8.606, 4.635, 22.565], [4.966, 4.676, 12.594], [10.053, 8.138, 21.049], [7.476, 6.598, 16.793], [10.051, 2.95, 17.056], [10.004, 9.84, 16.955], [0.923, 1.14, 22.524], [8.609, 1.134, 22.566], [4.925, 2.872, 17.051], [8.937, 6.387, 20.755], [3.366, 4.639, 22.562], [8.564, 9.414, 14.135], [0.009, 4.028, 12.72], [4.292, 6.785, 16.943], [4.124, 4.794, 15.052], [7.711, 2.838, 15.14], [6.125, 9.797, 11.698], [1.913, 10.409, 16.166], [3.897, 6.605, 13.232], [4.522, 0.834, 15.284], [7.478, 9.79, 16.86], [3.522, 8.125, 16.854], [3.839, 5.066, 13.615]]}, "structure_after_r2SCAN": {"cell_angstrom": [10.5, 10.5, 28.0], "elements": "Si Si Si O O Si O Si O O O O O Si O Si O Si O O O Si O O Si O O O O O Si Si Si O Si Si O Si O O O O Si O Si O O O O O Si Si O O O Si Si O O O Si O O Si O O O O O O O O Hf O O O Hf O O O O O O O O O O O Hf Hf O O O O Hf O Hf Hf Hf Hf Hf O O O O Hf O Hf O Hf Hf O O O O Hf O O Hf O Hf Hf Hf O O Hf Hf O Hf Hf O O O O Hf O O O O O O O O O O O O Be Be O O O O P P", "tags": "10000010011110101010001000001111110011000001101000111111111011110110100012221221221222211111122111212121121212221121112221122111221221211122122111111111111", "positions_angstrom": [[4.871, 6.266, 11.967], [4.351, 6.326, 9.016], [2.448, 8.462, 8.167], [2.838, 4.144, 6.327], [7.627, 9.33, 5.469], [5.653, 1.527, 7.916], [5.04, 0.871, 9.248], [7.677, 0.293, 6.164], [6.146, 0.677, 6.597], [2.351, 4.42, 13.202], [8.986, 7.418, 12.488], [4.057, 6.313, 10.601], [2.062, 2.93, 16.619], [7.079, 5.138, 6.269], [7.454, 9.94, 11.178], [1.261, 4.443, 6.577], [9.595, 3.832, 10.19], [0.442, 7.311, 6.518], [4.81, 9.308, 10.832], [1.574, 8.473, 6.784], [0.241, 3.421, 5.776], [9.214, 2.897, 6.092], [7.946, 4.322, 14.884], [8.537, 1.519, 5.433], [8.112, 7.9, 6.099], [5.745, 7.101, 8.858], [7.882, 7.853, 7.72], [10.353, 6.924, 7.968], [8.005, 4.922, 12.032], [9.767, 10.023, 12.093], [0.083, 7.546, 9.452], [8.968, 10.021, 10.627], [7.887, 6.486, 11.743], [0.276, 6.151, 10.265], [7.291, 6.694, 8.709], [4.309, 4.074, 7.006], [6.323, 2.168, 13.983], [9.491, 8.805, 13.221], [3.362, 9.729, 8.515], [4.557, 2.524, 7.318], [8.149, 4.062, 5.708], [8.451, 0.153, 7.581], [8.473, 1.536, 8.45], [9.525, 8.694, 9.882], [4.003, 10.309, 9.888], [7.405, 5.312, 7.861], [1.483, 8.343, 9.459], [3.285, 7.091, 8.081], [7.002, 2.208, 8.52], [9.685, 7.836, 5.665], [5.058, 1.175, 13.82], [9.037, 3.702, 11.754], [8.004, 6.624, 10.129], [1.652, 3.985, 10.691], [8.423, 2.272, 12.08], [1.671, 9.47, 14.646], [2.621, 0.894, 12.309], [9.153, 0.911, 9.805], [2.318, 10.163, 13.327], [4.376, 4.826, 8.44], [1.328, 3.571, 12.221], [6.323, 6.919, 12.096], [1.444, 1.992, 12.452], [0.47, 4.601, 9.734], [0.984, 4.418, 8.196], [2.785, 0.461, 10.764], [3.966, 1.694, 12.739], [9.368, 2.627, 7.69], [0.347, 8.674, 14.106], [7.318, 6.586, 5.535], [1.026, 5.926, 5.939], [5.529, 4.662, 6.08], [0.56, 9.997, 18.112], [3.192, 6.422, 20.533], [5.68, 1.176, 22.292], [3.192, 9.922, 20.535], [5.975, 2.855, 18.225], [5.722, 6.423, 20.335], [0.475, 6.418, 20.356], [1.728, 4.954, 17.988], [5.679, 4.674, 22.29], [2.88, 1.169, 22.353], [9.814, 1.141, 18.635], [8.119, 8.17, 22.356], [0.434, 4.669, 22.312], [5.679, 8.179, 22.285], [8.449, 2.916, 20.541], [4.505, 1.033, 18.545], [5.787, 9.847, 18.244], [7.842, 0.768, 13.281], [7.157, 8.167, 18.602], [9.816, 4.721, 18.734], [5.876, 10.448, 13.063], [5.721, 9.93, 20.331], [1.731, 6.42, 21.936], [6.98, 4.68, 18.265], [0.372, 6.388, 18.261], [8.338, 4.753, 16.673], [9.567, 1.167, 20.836], [8.433, 1.13, 16.963], [6.972, 9.921, 21.92], [3.959, 9.425, 16.931], [0.476, 9.921, 20.355], [8.52, 1.517, 14.931], [1.872, 8.109, 17.65], [1.731, 2.918, 21.936], [9.64, 6.466, 16.689], [9.564, 4.667, 20.838], [9.884, 8.208, 18.671], [6.972, 6.42, 21.923], [1.731, 9.92, 21.936], [8.448, 9.918, 20.539], [2.604, 8.206, 15.24], [7.054, 1.119, 18.515], [5.724, 2.919, 20.333], [0.61, 2.95, 18.144], [4.481, 4.793, 18.607], [7.116, 2.732, 16.58], [6.972, 2.917, 21.922], [2.879, 8.17, 22.352], [4.31, 4.672, 20.816], [3.358, 4.524, 16.927], [5.848, 6.505, 18.23], [0.476, 2.914, 20.354], [3.195, 2.921, 20.537], [8.321, 8.222, 17.014], [3.235, 1.22, 16.828], [4.678, 8.126, 18.811], [4.309, 8.174, 20.814], [4.312, 1.172, 20.816], [1.782, 1.085, 18.318], [0.435, 8.171, 22.313], [8.118, 4.667, 22.354], [4.826, 4.66, 12.535], [9.565, 8.17, 20.838], [7.05, 6.631, 16.585], [9.65, 2.993, 16.874], [9.62, 9.881, 16.755], [0.436, 1.171, 22.313], [8.122, 1.166, 22.354], [4.499, 2.9, 16.87], [8.449, 6.419, 20.544], [2.878, 4.671, 22.351], [8.298, 9.393, 14.085], [-0.138, 4.024, 12.664], [3.894, 6.788, 16.807], [3.988, 4.784, 14.978], [7.406, 2.871, 14.982], [5.996, 9.76, 11.641], [1.594, 10.448, 15.948], [3.752, 6.59, 13.179], [4.292, 0.825, 15.164], [7.068, 9.859, 16.671], [3.142, 8.138, 16.714], [3.696, 5.05, 13.549]]}, "run_times": ["melt and quench of 2 cells with the learned potential PET-MAD, 64 runs (155 atoms): 3,953 to 5,178 s each on 4 vCPUs (AMD EPYC).", "r²SCAN relaxation, 128 runs (155 atoms): 99 to 904 s each on 16 vCPUs (AMD EPYC, Intel Xeon).", "HSE06 single point, 3 runs (155 atoms): 358 to 512 s each on 16 vCPUs (AMD EPYC)."]}